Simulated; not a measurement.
{"formula": "CoMnTeO6", "space_group": "P4_2nm", "property": "band gap", "method": {"name": "HSE06, without phonons or spin–orbit coupling, but for the values that name the coupling", "program": "dft", "known_error": "In our tests on 44 magnetic insulators of 3d metals, HSE06 missed the measured gap, mostly an edge of absorption, by 0.7 eV on average, and was usually too wide."}, "notes": ["The least direct gap is taken within one spin.", "HSE06 can hold up moments and open a false gap in a compound that is really a metal, as many with one d electron or a mixed valence are.", "That is with the moments along c, and is only an estimate, since a magnet's band edges may be other states in the two methods.", "The remaining notes are on the crystal's structure and ground state.", "r²SCAN+U can choose the wrong magnetic order, or give one to a crystal that really has none."], "caution": "The crystal's structure or ground state is in some doubt; see the notes after the results.", "structure": {"cell": {"a": 4.555, "c": 9.032}, "sites": [["Co", "2a", 0, 0, 0], ["Mn", "2a", 0, 0, 0.3306], ["Te", "2a", 0, 0, 0.6674], ["O", "4c", 0.2012, 0.2012, 0.8258], ["O", "4c", 0.1997, 0.1997, 0.1737], ["O", "4c", 0.1871, 0.1871, 0.4979]], "relaxed_in": "r²SCAN+U (U = 2.3 eV on Co and 1.7 eV on Mn)", "starting_structure": "a calculated one from the Alexandria database"}, "values": {"band_gap_eV": 1.12, "gap_type": "between opposite spins", "valence_top_at": "Z", "conduction_bottom_at": "A", "least_direct_gap_eV": 1.39, "least_direct_gap_at": "A", "band_gap_with_spin_orbit_eV": 1.12, "sizes_of_the_largest_moments_within_atomic_spheres_μB": {"Mn": 2.77, "Co": 2.57}}, "ground_state": {"method": "r²SCAN+U", "program": "dft", "energy_above_hull_meV_per_atom": 0, "band_gap_eV": 0.5, "band_gap_with_spin_orbit_eV": 0.5, "magnetic_order": "ferromagnetic"}, "notes_on_the_results": {"notes": ["The valence top is in the minority spin, and the conduction bottom in the other.", "Spin–orbit coupling doesn't change the gap in r²SCAN+U on this structure, and so is taken not to change HSE06's.", "The remaining notes are on the crystal's structure and ground state.", "The gap depends on the magnetic order: on the k-points of the final runs in r²SCAN+U, an order with opposed spins at +15.7 meV per Co or Mn atom has a gap about 0.5 eV wider than the given order's."]}, "run_times": {"this_property": ["HSE06 single point with band energies (18 atoms, 75 k-points, bands at 6 k-points, spin-polarised): 88 s on 16 vCPUs (AMD EPYC)."]}}